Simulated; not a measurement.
{"formula": "NiCu", "space_group": "Pmmn", "property": "surface energy and work function", "of": {"face": "(0 1 0)", "termination": "NiCu, with NiCu at 1.75 Å beneath it as cut"}, "method": {"name": "r²SCAN on a slab", "program": "dft", "known_error": "In our r²SCAN tests on four faces of Fe and Ni, work functions were 0.25 to 1.0 eV too low, and Fe's mean surface energy matched measurement; other magnets' are untested."}, "notes": ["The slab was started in the crystal's magnetic order, and no other was tried at the face.", "The surface stress is rough: in our test on one face of a metal, it went from 0.8 to 1.9 N/m with the mesh and the thickness.", "The moments are sizes, for each element's outermost atoms, however deep those lie. Each is within a sphere whose radius is about 0.4 of its atom's shortest bond, so a change in that bond at the face changes the value by that alone.", "The cut breaks 32.0 Ni–Cu (2.50 Å), 16.0 Cu–Cu (2.49 Å) and 16.0 Ni–Ni (2.45 Å) bonds per nm², for the two new faces together.", "The slab is bare and stoichiometric. A learned potential (PET-OMat) chose its cut and starting positions, from which r²SCAN relaxed it. A reconstruction may have been missed, and no other thickness was tried.", "The remaining notes are on the crystal's structure and ground state.", "r²SCAN can give a metal moments that are too large, or that the real one lacks, and can choose the wrong order."], "caution": "The crystal's structure or ground state is in some doubt; see the notes after the results.", "values": {"surface_energy_J_per_m2": 2.15, "work_function_eV": 4.6, "tensile_surface_stress_averaged_over_directions_N_per_m": 2.2, "outer_atoms_move_out_from_slab_middle_A": {"Ni": -0.04, "Cu": 0.0}, "moment_within_spheres_of_topmost_atoms_μB": {"Ni": 0.84}, "their_moment_within_spheres_in_the_crystal_μB": {"Ni": 0.59}}, "structure": {"origin_choice": 2, "cell": {"a": 2.492, "b": 3.501, "c": 5.01}, "sites": [["Ni", "2a", 0.25, 0.25, 0.1173], ["Cu", "2a", 0.25, 0.25, 0.6258]], "relaxed_in": "r²SCAN", "starting_structure": "a calculated one from the Alexandria database", "slab": {"atoms": 24, "thickness_A": 10.5, "surface_cell": {"a": 2.49, "b": 10.02, "gamma": 90.0}}}, "ground_state": {"method": "r²SCAN", "program": "dft", "energy_above_hull_meV_per_atom": 49, "magnetic_order": "antiferromagnetic", "kind_of_order_is_decided_in_this_method": false}, "notes_on_the_results": {"notes": ["The remaining notes are on the crystal's structure and ground state.", "Another structure of this formula, one from the Materials Project in space group R-3m, lies 10 meV per atom below the crystal.", "The magnetic order is undecided, since the lowest states are too close to rank with confidence."]}, "run_times": {"this_property": ["The learned potential PET-OMat, first guess at the structure, which DFT may not use (8 atoms): 10 s on 4 vCPUs (AMD EPYC).", "The learned potential PET-OMat, screening and relaxations of candidate slabs, 3 runs (at most 96 atoms): from 20 s (1 face) to 73 s (12 faces) on 16 vCPUs (Intel Xeon), summing to 2.1 min.", "r²SCAN relaxation in a fixed cell, 3 runs (spin-polarised, cell with vacuum, 4 steps): from 62 s (16 atoms, 165 k-points) to 2.0 min (48 atoms, 45 k-points) on 16 vCPUs (Intel Xeon), summing to 4.5 min.", "r²SCAN single point, 6 runs (spin-polarised): from 25 s (8 atoms, 2,816 k-points) to 4.5 min (48 atoms, 88 k-points, cell with vacuum) on 16 vCPUs, summing to 9.1 min.", "Together these used 4.2 vCPU-hours.", "These runs were for 3 cuts of its faces together."]}}